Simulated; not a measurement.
{"capacitor": "A film of wurtzite AlN (0001), 8 cation planes thick, at the polar bulk's lattice, between VN(001) electrodes", "model": "It's a periodic stack at 0 K, which starts as one domain with abrupt, coherent interfaces, though the search may move their outermost anions. One slab of the electrode joins the film's top to the next image's bottom, which shorts the capacitor. The cell's area is 58.3 Å², each plane has 7 of the film's cations, and the electrodes are strained onto it. Unless a change is named, the film starts stoichiometric, in whole bilayers. Polarisation is counted from the flat, layered form's, so it points to the metal-polar face.", "method": "Plane-wave PAW DFT in VASP 6.6.1 at 520 eV, with 3 irreducible k-points, Gaussian smearing of 0.15 eV and no spin. For each face the learned potential PET-MAD proposed structures, from a basin-hopping search of the registry and the outermost atoms' places, at one orientation of the electrode. Where it found several low ones, they were ranked by three DFT steps each, in a film of 6 cation planes whose middle was held as in the bulk. The whole stack's atoms and its third cell vector were then relaxed in r²SCAN+rVV10, with PET-MAD proposing the steps. Every other method is a single point on that structure. A barrier is the distance from the Fermi level to the film's band edge, extrapolated to its outermost cations along the straight line of the electrostatic potential at its middle's atoms, whose slope is the field. In a polar (001) fluorite that line is fitted with a tail from each face, which falls to 31% a plane, so its field is the one that the middle would have without the faces' distortions. r²SCAN+rVV10's edges are those of a crystal that repeats the film's middle, on a Γ-centred mesh and without spin–orbit coupling. Each other method's edges are those, moved by its difference from r²SCAN+rVV10 in the bulk. r²SCAN+rVV10, PBEsol, LDA and RPBE, whose gaps are too small, are each self-consistent in the whole stack. The values with HSE06's edges keep r²SCAN+rVV10's potential and Fermi level in the stack. The polarisation is the Berry phase of the crystal that repeats the middle, and the displacement field adds the electrons' response to the film's field, by PBEsol's optical permittivity. A layer's offset is null where it lacks a fifth or more of the bulk's anions. A contact is a pair within 1.2 times the sum of its covalent radii, and isn't a bond where anions lie between two metals.", "known_errors": "These ideal interfaces miss our marks against measured ones, which are rough, oxidised and full of defects. Our 52 barriers with HSE06's edges are a mean of 0.6 eV (28%) off, counting three that we couldn't calculate as wholly wrong, and their changes between electrodes 0.47 eV (94%), with 71% of signs right. In GaN the Fermi level always came out too near the valence band, by up to 1.2 eV. In our own tests, HSE06 in the whole stack differed from its edges alone by a mean of 0.15 eV, and by up to 0.7 (25%). An electrode twice as thick moved two stacks' barriers by up to 0.07 eV (3%), and Quantum ESPRESSO matched VASP's PBEsol barriers to a mean of 0.01 eV (under 1%). The barriers' changes on switching also miss our mark. Eight are a mean of 0.7 eV (130%) from measured ones, which is worse than guessing no change. SrRuO₃'s screening length on BaTiO₃ is 2.1 and 3.4 times two measured ones. An electrode twice as thick moved two stacks' changes by 0.05 eV (14 and 10%). Faces of nearly the same energy can have very different barriers, and the search can miss a lower one. Between HfO₂, Hf₀.₅Zr₀.₅O₂ and ZrO₂ on one electrode, beyond the usual shift between those films, 30% of the barriers differed by over 0.25 eV (14% of their mean), and the worst by 2.5 eV, which can reverse the change on switching. So such a difference may come from the face that was found, and not from the film or electrode.", "doubts": ["The electrode is strained by up to 7.3%.", "Some of these results are doubtful; see the notes after them."], "the_film's_bulk": {"lattice": "stress-free", "atoms_in_its_cell": 4, "that_cell's_r²SCAN+rVV10_edges_A": [3.101, 3.101, 4.968], "angles_deg": [90.0, 90.0, 120.0], "gaps_eV": {"r²SCAN+rVV10": 4.93, "PBEsol": 4.22, "LDA": 4.32, "RPBE": 4.34, "TASK": 6.01, "HSE06": 5.67}, "the_polar_phase's_r²SCAN+rVV10_polarisation_across_the_film_uC_per_cm2": 135.2, "its_PBEsol_optical_permittivity": 4.7}, "the_electrodes": {"crystal": "rock-salt VN", "face": "VN(001)", "r²SCAN+rVV10_bulk_a_b_c_A": [4.097, 4.097, 4.097], "principal_strains_to_fit_the_film_percent": [-6.4, -7.3], "atomic_planes": 5, "atoms_in_its_first_plane": {"V": 8, "N": 8}}, "on_switching": {"about": "The downward state is the upward one inverted. Each polarity has its own lowest interfaces, so these include any change in their bonding or registry, which a real electrode may not follow. The effective screening length is ε₀ times the barrier's change over the displacement field's, and is negative where that bonding outweighs the imperfect screening.", "either_electrode": {"electron_barrier_with_the_polarisation_pointing_away_less_towards_it_eV": {"r²SCAN+rVV10": -0.11, "PBEsol": -0.13, "LDA": -0.12, "RPBE": -0.11, "the_methods_agree_in_sign": "yes", "PBEsol_on_a_finer_k-mesh": -0.12, "r²SCAN+rVV10_with_spin": 0.05}, "r²SCAN+rVV10_effective_screening_length_A": -0.004}}, "polarised_upwards": {"outcome": "It stays polar, with 100% of the bulk's polarisation across its middle.", "between_the_outermost_cation_planes_A": 17.39, "barriers_at_the_bottom_and_top_eV": {"HSE06's edges on r²SCAN+rVV10's line-up": {"for_electrons": [2.09, 2.21], "for_holes": [3.58, 3.47]}, "r²SCAN+rVV10": {"for_electrons": [2.0, 2.11], "for_holes": [2.94, 2.82]}, "PBEsol": {"for_electrons": [1.65, 1.78], "for_holes": [2.57, 2.45]}, "LDA": {"for_electrons": [1.78, 1.9], "for_holes": [2.55, 2.43]}, "RPBE": {"for_electrons": [1.7, 1.81], "for_holes": [2.64, 2.53]}, "PBEsol_on_a_finer_k-mesh": {"for_electrons": [1.66, 1.78], "for_holes": [2.57, 2.45]}, "r²SCAN+rVV10_with_spin": {"for_electrons": [2.17, 2.12], "for_holes": [2.77, 2.81]}}, "upward_field_in_the_film_MV_per_cm": {"r²SCAN+rVV10": 0.7, "PBEsol": 0.7, "LDA": 0.7, "RPBE": 0.6}, "r²SCAN+rVV10_in_the_middle": {"upward_polarisation_of_its_structure_at_no_field_uC_per_cm2": 135.4, "upward_displacement_field_uC_per_cm2": 135.7, "strain_across_the_film_percent": 0.0}, "r²SCAN+rVV10_cation_planes_from_the_bottom": {"height_A": [0.0, 2.48, 4.97, 7.45, 9.93, 12.41, 14.9, 17.39], "cations'_offset_above_their_layer's_anions_A": [0.59, 0.59, 0.59, 0.59, 0.59, 0.59, 0.59, 0.59], "that_offset_in_the_bulk_A": [0.59, 0.59, 0.59, 0.59, 0.59, 0.59, 0.59, 0.59], "states_at_the_Fermi_level_per_eV_and_cation": [0.017, 0.0012, 0.00013, 1.6e-05, 2.5e-05, 0.00026, 0.0024, 0.013], "cations'_mean_Bader_charge_e": [2.39, 2.4, 2.4, 2.4, 2.4, 2.4, 2.4, 2.37]}, "r²SCAN+rVV10_interfaces": {"bottom": {"outermost_cations_to_the_electrode's_first_plane_A": 2.86, "that_plane's_buckling_A": 0.81, "outermost_non-metals'_heights_beyond_those_cations_A": {"N": [0.49, 0.5, 0.6, 0.62, 0.64, 0.64, 0.67]}, "contacts_from_the_film_to_the_electrode": [{"pair": "N–V", "per_nm2": 17.2, "shortest_and_mean_A": [1.99, 2.2]}, {"pair": "Al–V", "per_nm2": 29.2, "shortest_and_mean_A": [2.68, 3.01]}], "Bader_charge_of_the_electrode's_nearer_half_e_per_nm2": 0.57, "outermost_non-metals'_mean_Bader_charges_e": {"N": -2.23}, "search": "Of 192 structures relaxed on PET-MAD, no other was distinct and low enough to try in DFT."}, "top": {"outermost_cations_to_the_electrode's_first_plane_A": 2.36, "that_plane's_buckling_A": 1.18, "outermost_non-metals'_heights_beyond_those_cations_A": {"N": [-0.69, -0.67, -0.62, -0.59, -0.55, -0.53, -0.5]}, "contacts_from_the_film_to_the_electrode": [{"pair": "Al–N", "per_nm2": 10.3, "shortest_and_mean_A": [1.89, 1.92]}, {"pair": "Al–V", "per_nm2": 22.3, "shortest_and_mean_A": [2.9, 3.09]}], "Bader_charge_of_the_electrode's_nearer_half_e_per_nm2": -2.19, "outermost_non-metals'_mean_Bader_charges_e": {"N": -2.39}, "search": "PET-MAD relaxed 192 structures, and DFT tried 4. In J/m² over the chosen one they had 0.10, 0.00, 0.05, 0.14 in r²SCAN+rVV10, roughly, and -0.04, 0.00, 0.01, 0.09 on PET-MAD."}}, "r²SCAN+rVV10_structure": {"formula": "N96Al56V40", "cell_A": [[0.0, 5.371, 0.0], [-10.852, 2.685, 0.0], [4.064, 1.318, 32.301]], "only_these_atoms_are_printed": "those from 0.7 Å inside the outermost cations' planes to 3.7 Å outside", "atoms_x_y_z_A": "N -3.67 5.03 -3.26; N -3.66 2.34 -3.26; N -6.37 2.33 -3.23; N -6.38 5.03 -3.21; N -0.96 5.01 -3.18; N -0.95 2.36 -3.15; N -9.08 2.31 -3.15; N -9.08 5.05 -3.11; V -5.03 6.37 -2.59; V -5.01 3.68 -2.58; V -2.33 3.69 -2.57; V -2.32 1.00 -2.54; V -7.68 6.38 -2.49; V -7.72 3.67 -2.47; V -10.46 6.37 -2.46; V -10.46 3.67 -2.46; N -6.04 3.57 -0.67; N -9.10 3.57 -0.64; N -1.32 0.88 -0.64; N -4.42 6.24 -0.62; N -2.92 3.55 -0.60; N -7.56 6.23 -0.50; N -10.66 6.23 -0.49; Al -4.48 2.65 -0.02; Al -5.99 5.33 -0.02; Al -2.88 5.33 -0.01; Al -7.57 2.65 0.00; Al -1.36 2.64 0.00; Al -10.64 2.65 0.02; Al -9.10 5.32 0.03; N -9.02 5.35 16.70; N -10.73 2.67 16.72; N -7.62 2.66 16.77; N -5.96 5.34 16.80; N -1.31 2.70 16.84; N -2.92 5.37 16.86; N -4.52 2.70 16.89; Al -9.20 3.58 17.26; Al -10.53 6.28 17.33; Al -7.48 6.26 17.36; Al -2.91 3.56 17.36; Al -1.37 0.90 17.44; Al -4.47 6.27 17.49; Al -6.14 3.59 17.50; N -9.62 3.70 19.10; N -9.83 6.39 19.11; N -7.04 6.37 19.25; N -1.51 0.98 19.33; N -6.83 3.69 19.33; N -4.35 6.34 19.38; V -8.39 2.34 19.82; V -8.38 5.04 19.83; N -1.53 3.67 19.90; N -4.30 3.66 19.99; V -0.10 2.31 20.03; V -0.11 5.05 20.04; V -2.92 2.26 20.15; V -2.92 5.07 20.17; V -5.68 2.26 20.28; V -5.66 5.07 20.28"}}, "notes_on_the_results": {"doubts": ["In this stack, the bottom electrode's plane 1, counted from the film, slid over the next by 1.4 Å, out of its crystal's stacking.", "In this stack, the top electrode's plane 2, counted from the film, slid over the next by 0.4 Å, out of its crystal's stacking.", "In this stack, the top electrode's plane 1, counted from the film, rearranged, with atoms 0.4 Å (rms) from its crystal's sites.", "In this stack, spin moves r²SCAN+rVV10's barriers by up to 0.167 eV (3.4% of its gap), and the voltage across the film from 0.114 to -0.046 V (by 140%)."]}, "run_times": ["r²SCAN+rVV10 relaxation of the film's bulk crystal in VASP (4 atoms): 126 s on 32 vCPUs (AMD EPYC).", "r²SCAN+rVV10, PBEsol, LDA, RPBE, TASK band edges of the film's bulk crystal in VASP (4 atoms): 22 s on 32 vCPUs (AMD EPYC).", "HSE06 band edges of the film's bulk crystal in VASP (4 atoms): 49 s on 32 vCPUs (AMD EPYC).", "r²SCAN+rVV10 Berry phases and PBEsol optical permittivity of the film's bulk crystal in VASP (4 atoms): 206 s on 32 vCPUs (Intel Xeon).", "r²SCAN+rVV10 relaxation of an electrode's bulk crystal in VASP (8 atoms): 736 s on 16 vCPUs (AMD EPYC).", "search for an interface's structure with the learned potential PET-MAD, 2 runs (136 atoms): 587 to 718 s each on 32 vCPUs (AMD EPYC).", "first relaxation of a capacitor with the learned potential PET-MAD, 5 runs (164 to 192 atoms): 23 to 41 s each on 8 vCPUs (AMD EPYC, Intel Xeon).", "r²SCAN+rVV10 relaxation of a capacitor in VASP, with steps from PET-MAD, 6 runs (164 to 192 atoms): 2,288 to 6,129 s each on 32 vCPUs (AMD EPYC).", "r²SCAN+rVV10 single point of a capacitor in VASP, with Bader charges by critic2 (192 atoms): 1,381 s on 32 vCPUs (AMD EPYC).", "PBEsol, LDA, RPBE single points of a capacitor in VASP (192 atoms): 2,035 s on 32 vCPUs (AMD EPYC).", "PBEsol single point of a capacitor in VASP (192 atoms): 1,106 s on 32 vCPUs (Intel Xeon).", "r²SCAN+rVV10 single point of a capacitor with spin in VASP (192 atoms): 4,236 s on 32 vCPUs (AMD EPYC).", "r²SCAN+rVV10 single point of a capacitor with spin in VASP, with no result: 16,896 s on 32 vCPUs (Intel Xeon).", "single points of a capacitor in VASP, with no result: 1,543 s on 32 vCPUs (AMD EPYC).", "r²SCAN+rVV10 band edges and Berry phase of a crystal that repeats the film's middle in VASP (4 atoms): 48 s on 32 vCPUs (AMD EPYC)."]}